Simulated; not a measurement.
{"formula": "Rb3RhO3", "space_group": "Cmcm", "property": "Bader charges", "method": {"name": "r²SCAN, with Bader's analysis of the density", "program": "our DFT code", "known_error": "In our tests on over 100 crystals, our DFT code's and VASP's mean charges of an element differed by 0.01 e in the median, and by about 0.3 e at most, in perchlorates, where our DFT code's match a calculation with all the electrons."}, "notes": ["A Bader charge is not an oxidation state: in a salt it's usually smaller, and in an alloy it also counts how the atoms share the space.", "Our own script averages the atoms' charges, and gives any maximum of the density on a bond between two like atoms of a non-metal or metalloid to those atoms.", "The remaining notes are on the crystal's structure and ground state.", "In our tests on compounds of Rh, Ir, Pd, Pt or Au with oxygen or a halogen, the gap in r²SCAN was typically 30 to 50% narrower than HSE06's, which may itself be too wide."], "structure": {"cell": {"a": 9.262, "b": 11.507, "c": 5.792}, "sites": [["Rb", "4c", 0, 0.1089, 0.25], ["Rb", "8g", 0.1965, 0.3851, 0.25], ["Rh", "4c", 0, 0.7056, 0.25], ["O", "4c", 0, 0.8659, 0.25], ["O", "8g", 0.175, 0.6307, 0.25]], "relaxed_in": "r²SCAN", "starting_structure": "a calculated one from the Alexandria database"}, "values": {"mean_charges_e": {"Rb": 0.82, "Rh": 0.84, "O": -1.1}, "mean_basin_volumes_Å3": {"Rb": 26.3, "Rh": 22.2, "O": 17.8}}, "ground_state": {"method": "r²SCAN", "program": "our DFT code", "energy_above_hull_meV_per_atom": 0, "magnetic_order": "none"}, "run_times": {"this_property": ["Our DFT code, r²SCAN single point with Bader charges (14 atoms, 120 k-points): 17 s on 4 vCPUs (Intel Xeon)."]}}